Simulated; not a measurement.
{"formula": "La2CrNi3As4", "space_group": "P-4m2", "property": "Bader charges", "method": {"name": "r²SCAN, with Bader's analysis of the density", "program": "our DFT code", "known_error": "In our tests on over 100 crystals, our DFT code's and VASP's mean charges of an element differed by 0.01 e in the median, and by about 0.3 e at most, in perchlorates, where our DFT code's match a calculation with all the electrons."}, "notes": ["Sites are numbered by element in the order of the structure's list, and are given only where an element's atoms differ by 0.05 e or more.", "A Bader charge is not an oxidation state: in a salt it's usually smaller, and in an alloy it also counts how the atoms share the space.", "Our own script averages the atoms' charges, and gives any maximum of the density on a bond between two like atoms of a non-metal or metalloid to those atoms.", "Electrons between the atoms, as in an electride, count as an atom's unless the density has a maximum there.", "The remaining notes are on the crystal's structure and ground state.", "r²SCAN puts the magnetic metals Cr, Fe and Co too low in energy beside many of their compounds, so one that has been made can seem unstable, most of all where that element is among its competing phases.", "r²SCAN can give a metal moments that are too large, or that the real one lacks, and can choose the wrong order."], "structure": {"cell": {"a": 4.279, "c": 9.686}, "sites": [["La", "2g", 0, 0.5, 0.2582], ["Cr", "1a", 0, 0, 0], ["Ni", "1b", 0.5, 0.5, 0], ["Ni", "2g", 0, 0.5, 0.6092], ["As", "1c", 0.5, 0.5, 0.5], ["As", "1d", 0, 0, 0.5], ["As", "2g", 0, 0.5, 0.8616]], "relaxed_in": "r²SCAN", "starting_structure": "a calculated one from the Alexandria database"}, "values": {"mean_charges_e": {"La": 1.56, "Cr": 0.68, "Ni": -0.16, "As": -0.83}, "charges_of_unlike_sites_e": {"As1": -0.53, "As2": -0.53, "As3": -1.13}, "mean_basin_volumes_Å3": {"La": 20.8, "Cr": 13.1, "Ni": 13.6, "As": 20.5}}, "ground_state": {"method": "r²SCAN", "program": "our DFT code", "energy_above_hull_meV_per_atom": 54, "magnetic_order": "ferromagnetic"}, "run_times": {"this_property": ["Our DFT code, r²SCAN single point with Bader charges (10 atoms, 512 k-points, spin-polarised): 53 s on 16 vCPUs (AMD EPYC)."]}}